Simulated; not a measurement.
{"what": "The passage of one NH₃ molecule from the gas through graphene with a 16-atom hole (four rings, fused as in pyrene) whose 10 rim atoms are replaced by O.", "series": ["Gases through graphene with a 16-atom hole (four rings, fused as in pyrene) whose 10 rim atoms are replaced by O (the gas changes)", "NH₃ through openings in graphene (the opening changes)"], "method": "Plane-wave PAW DFT in VASP 6.6.1, with Gaussian smearing of 0.05 eV, and a correction of the energy for the cell's dipole. Structures, and every value that names no other method, are from r²SCAN+rVV10 on a shifted 2×2 k-mesh, at its own lattice constant. Structures, paths and vibrations are on quicker settings (450 eV, coarser grids and softer datasets), and the values under energies are single points at 500 eV. At each minimum and top the next lower total moment was tried too. So was the next higher, if the free guest and the empty sheet have that much, if moments were opposed, or if the gap for turning a spin was under 1.2 eV. Where a low-lying state had two or more unpaired electrons on separate atoms, one start with those opposed was tried as well. The values of HSE06+D3(BJ), rev-vdW-DF2, RPBE+D3(0) are single points at those structures, from r²SCAN+rVV10's lowest spin state and any of another total within 0.4 eV, and not their own minima or saddles. D3 is added by the library dftd3, with no three-body term. Each value under energies includes the change that r²SCAN+rVV10 gave on a shifted 4×4 k-mesh. The periodic cell is neutral, with one guest, and the sheet free-standing, with no substrate or field. Spin is collinear, with no spin–orbit coupling. Energies are static, with no zero-point or thermal terms, except where they say so.", "search": "The learned potential PET-MAD-S 1.6 proposed the structures. It relaxed the gas from 36 random places and turns within the sheet, each at a fixed height and within 4.1 Å of the defect's middle, and from ten above it. From 3 of the lowest of those in which the gas and the sheet stayed whole, it pulled the gas out to both sides, which gave 3 whole ways through. r²SCAN+rVV10 followed the lowest 2 unlike ones from end to end, by our own optimiser: each image was relaxed across the path, with a spring to its proposed place, and the saddles of any highest humps were then converged with no spring. A saddle's order was tested only in the gas's own vibrations. Minima were relaxed in r²SCAN+rVV10 with every atom free and the cell fixed. No way was tried on which the gas comes out in pieces or changes atoms with the sheet, and reactions weren't searched for, so a lower route or minimum may exist.", "lab_check": "This kind missed four of its five marks against measurements, in r²SCAN+rVV10, one of them only for want of two rates. The barriers out of bilayer silica's cage for Ar, Kr and Xe are 1% under, 11% over and 22% over those that we infer from release temperatures on Ru (Zhong et al., Adv. Funct. Mater. 29, 1806583), so their rise from Ar to Xe is 57% too steep. Ten wells on graphene are 19% deeper in all than values scaled from graphite's, and neon's twice as deep. Three wells' heights are within 4%. Of twelve measured limits on rates through perfect sheets, ten are met, and for two we have no rate. We found no measured barrier for a known vacancy, boundary or hole, so those are unchecked.", "known_errors": "The search can miss a lower path or minimum. Eight random cases were searched again, harder and from another seed: seven gave the same within 2 meV, and one a top 16% higher. In cells 1.8 times as large, three cases on graphene and h-BN had tops and wells within 7%. The other functionals are at the main one's lattice constant, so part of their spread is strain. In graphene and h-BN, RPBE gains about 0.8 eV for each Å by which the sheet's bonds lengthen in all, which can be most of a low barrier, and rev-vdW-DF2 a third of that. On the chalcogenides that turns the relaxations' noise into up to 0.01 eV, or all of helium's well. ", "definitions": "Energies count from the free, relaxed gas and the empty sheet, unless they say otherwise. The path runs from above the sheet to below it. A height is that of the gas's centre of mass over the sheet's middle plane, as that lies about the opening. A well is a minimum in which the gas is whole, and none of its atoms lies within 1.2 times their covalent radii's sum of one of the sheet's. A minimum that fails that test counts as bonded, but for a noble gas's. The energy that is simply called the well's is that of the lowest before the path's first hump, or where the faces are alike, of any deeper one after its last, whose mirror image would come first. One within the opening is any between the first and last humps, and can lie outside the sheet. The contacts are the shortest, and the tightest for the atoms' covalent radii, and needn't be whole shells. An element's widening is the mean move, away from the gas and within the sheet's plane, of its atom that is nearest to the gas and any up to 0.3 Å further. A tilt is the angle of the line from its N to the mean of its H from the upward normal.", "empty_sheet": {"cell": "C102O10", "lattice_constant_A": 2.456, "faces_are_alike": true, "widest_straight_channel_radius_to_the_nuclei_A": 3.94, "buckling_A": 0.0, "cell_moment_muB": 0, "about": "This is the lowest form that was found from starts near the plain cut. One whose atoms have hopped to other sites could be lower.", "largest_move_as_the_opening_relaxed_A": 0.09}, "free_gas": {"bonds_A": ["N–H 1.015", "N–H 1.015", "N–H 1.015"], "moment_muB": 0}, "outcome": "In r²SCAN+rVV10 the path's images show no hump of over 0.02 eV, so no saddle was climbed. At the sheet's middle they still lie 0.05 eV over the relaxed well, on the quicker settings, so a gas that has settled there may meet a barrier of about that size.", "energies": {"well_over_the_free_gas_eV": {"r²SCAN+rVV10": -0.186, "HSE06+D3(BJ)": -0.156, "rev-vdW-DF2": -0.167, "RPBE+D3(0)": -0.142}}, "agreement": {"well_over_the_free_gas": "The 4 functionals span 0.044 eV (24% of r²SCAN+rVV10's value), and agree on the sign."}, "well": {"height_A": -2.91, "from_the_axis_A": 4.01, "tilt_degrees": 128, "own_bonds_A": ["N–H 1.016", "N–H 1.016", "N–H 1.016"], "closest_contacts_A": ["N to C 2.98", "N to O 3.04", "N to O 3.20", "H to O 2.87"], "bader_charge_e": 0.02, "largest_move_of_a_sheet_atom_A": 0.04, "cell_moment_muB": 0}, "path": {"about": "In r²SCAN+rVV10 on the quicker settings and the coarser mesh, with the smearing's entropy. Here energies count from the first image, in which the gas is already near the sheet, at about -0.01 eV from the free gas. The images include the saddles that were climbed. The others are only roughly relaxed, on springs, and can lie a few per cent over those. Of two humps that mirror each other only one was climbed.", "images_height_A": [3.61, 3.06, 2.52, 1.98, 1.43, 0.94, 0.66, 0.22, -0.33, -0.71, -0.68, -0.94, -1.15, -1.46, -1.54, -1.89, -2.18, -2.5, -3.04, -3.58], "images_eV": [0.0, -0.01, -0.03, -0.05, -0.07, -0.08, -0.09, -0.12, -0.14, -0.13, -0.13, -0.13, -0.14, -0.14, -0.13, -0.13, -0.14, -0.14, -0.11, -0.06], "images_tilt_degrees": [66, 66, 66, 66, 63, 45, 25, 22, 21, 22, 24, 29, 37, 37, 54, 65, 73, 81, 88, 90], "other_paths_tops_eV": [-0.1]}, "structures": {"about": "Cartesian positions in Å, from r²SCAN+rVV10, of the guest and then of 30 of the sheet's atoms about its way.", "cell": [[19.648, 0.0, 0.0], [-9.824, 17.016, 0.0], [0.0, 0.0, 14.0]], "empty": ["O -1.75 3.91 0.00", "O 1.75 -3.91 0.00", "C 3.02 -4.57 0.00", "C -0.61 4.66 0.00", "O 0.53 3.90 0.00", "C -0.61 6.02 0.00", "C 4.23 -3.85 0.00", "O 4.25 -2.45 0.00", "O 4.26 0.44 0.00", "C 5.47 -0.33 0.00", "O 3.11 2.41 0.00", "C 4.34 1.80 0.00", "C 1.81 4.55 0.00", "C 3.03 3.84 0.00", "C 0.64 6.72 0.00", "C 1.84 5.99 0.00", "C 5.45 -1.74 0.00", "C 6.70 -2.45 0.00", "C 6.72 0.36 0.00", "C 7.96 -0.35 0.00", "C 5.52 2.48 0.00", "C 6.76 1.76 0.00", "C 4.27 4.59 0.00", "C 5.51 3.91 0.00", "C 3.06 6.72 0.00", "C 4.29 6.01 0.00", "C 6.74 4.61 0.00", "O -3.11 -2.41 0.00", "O -0.53 -3.90 0.00", "C 0.61 -4.66 0.00"], "well": ["N 3.86 1.25 -2.87", "H 3.93 1.58 -3.82", "H 4.09 0.26 -2.88", "H 2.88 1.30 -2.61", "O -1.75 3.91 0.00", "O 1.75 -3.91 0.00", "C 3.02 -4.57 0.00", "C -0.61 4.66 0.00", "O 0.53 3.90 0.00", "C -0.61 6.02 0.00", "C 4.23 -3.85 0.00", "O 4.25 -2.45 0.00", "O 4.26 0.44 0.04", "C 5.47 -0.33 0.01", "O 3.12 2.41 0.03", "C 4.34 1.80 0.02", "C 1.81 4.55 0.00", "C 3.03 3.84 0.01", "C 0.64 6.72 0.00", "C 1.84 5.99 0.00", "C 5.45 -1.74 0.00", "C 6.70 -2.45 0.00", "C 6.72 0.36 0.01", "C 7.96 -0.35 0.00", "C 5.52 2.48 0.03", "C 6.76 1.77 0.02", "C 4.27 4.58 0.01", "C 5.51 3.91 0.01", "C 3.06 6.72 0.00", "C 4.29 6.01 0.00", "C 6.74 4.61 0.01", "O -3.11 -2.41 0.00", "O -0.53 -3.90 0.00", "C 0.61 -4.66 0.00"]}, "run_times": ["r²SCAN+rVV10 relaxations of the perfect sheet's unit in VASP, at eight lattice constants (2 atoms): 292 s on 8 vCPUs (AMD EPYC).", "starting structures, relaxed by the learned potential PET-MAD-S 1.6, 2 runs (112 atoms): 82 to 288 s each on 4 vCPUs (AMD EPYC).", "r²SCAN+rVV10 relaxation in VASP, with any trials of other spin states, 6 runs (112 to 116 atoms): 4,674 to 15,476 s each on 16 vCPUs (AMD EPYC, Intel Xeon).", "r²SCAN+rVV10 relaxation in VASP, with any trials of other spin states (4 atoms): 164 s on 8 vCPUs (AMD EPYC).", "a search for resting places and paths, by the learned potential PET-MAD-S 1.6 (116 atoms): 1,769 s on 8 vCPUs (Intel Xeon).", "r²SCAN+rVV10 relaxation of one image across its path, in VASP, 66 runs (116 atoms): 700 to 5,251 s each on 16 vCPUs (AMD EPYC, Intel Xeon).", "r²SCAN+rVV10 search for a saddle in VASP, which didn't settle, 5 runs (116 atoms): 11,732 to 17,053 s each on 16 vCPUs (AMD EPYC, Intel Xeon).", "r²SCAN+rVV10 search for a saddle in VASP, with the guest's vibrations and any trials of other spin states there (116 atoms): 12,392 s on 16 vCPUs (Intel Xeon).", "single points in VASP, with any trials of other spin states, by r²SCAN+rVV10, rev-vdW-DF2, RPBE+D3(0), 2 runs (112 to 116 atoms): 15,725 to 22,451 s each on 16 vCPUs (AMD EPYC).", "single points in VASP, with any trials of other spin states, by r²SCAN+rVV10, HSE06+D3(BJ), 2 runs (112 to 116 atoms): 8,677 to 13,513 s each on 32 vCPUs (AMD EPYC, Intel Xeon).", "the guest's vibrations by finite differences, in r²SCAN+rVV10, in VASP (4 atoms): 1,007 s on 8 vCPUs (AMD EPYC).", "single points in VASP, with any trials of other spin states, by r²SCAN+rVV10, rev-vdW-DF2, RPBE+D3(0) (4 atoms): 456 s on 8 vCPUs (AMD EPYC).", "single points in VASP, with any trials of other spin states, by r²SCAN+rVV10, HSE06+D3(BJ) (4 atoms): 338 s on 8 vCPUs (AMD EPYC).", "single points in VASP, with any trials of other spin states, by r²SCAN+rVV10 (4 atoms): 69 s on 8 vCPUs (AMD EPYC)."]}